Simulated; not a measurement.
{"formula": "Cs2(O2)Br", "space_group": "C2/m", "property": "electric field gradients and quadrupole couplings", "method": {"name": "r²SCAN+rVV10", "program": "dft", "known_error": "In our tests on 74 crystals, none a known magnet or with a U, 83 quadrupole couplings lay typically 10% from the measured ones, but small ones can be far off, and in four salts with nearly degenerate d orbitals Fe's Mössbauer splittings were mostly 1.6 to 3 times too large."}, "notes": ["The gradients are for atoms at rest. Vzz is the tensor's principal value of largest size. A coupling is the size of eQVzz/h, for the isotope's tabulated quadrupole moment Q (Stone, IAEA, INDC(NDS)-0833, 2021).", "The gradients are those of the magnetic state, whose order, uneven filling of the orbitals or slight distortion can give a site a gradient or an asymmetry that the structure's symmetry forbids. Where it makes a site's atoms differ, the largest is given. An NQR line leaves out the hyperfine field of that order, which would split it.", "The remaining notes are on the crystal's structure and ground state.", "Where the moments lie on non-metals, the gap in r²SCAN+rVV10 can be far narrower than a hybrid functional's.", "r²SCAN+rVV10 can choose the wrong magnetic order, or give one to a crystal that really has none."], "caution": "Some of these results are doubtful; see the notes after them.", "values": {"sites": {"Cs": {"Vzz_1e21_V_per_m2": -2.98, "asymmetry": 0.36, "isotope": "133Cs", "quadrupole_coupling_size_MHz": 0.247, "highest_NQR_line_MHz": 0.052}, "Br": {"Vzz_1e21_V_per_m2": 0.52, "asymmetry": 0.28, "Vzz_axis": "at 47° to its shortest bond (to Cs)", "isotope": "79Br", "quadrupole_coupling_size_MHz": 3.89, "highest_NQR_line_MHz": 1.97}, "O": {"Vzz_1e21_V_per_m2": -24.5, "asymmetry": 0.86, "isotope": "17O", "quadrupole_coupling_size_MHz": 15.2, "highest_NQR_line_MHz": 4.11}}}, "structure": {"cell": {"a": 7.748, "b": 5.202, "c": 8.14, "beta": 96.81}, "sites": [["Cs", "4i", 0.3309, 0, 0.7258], ["Br", "2a", 0, 0, 0], ["O", "4h", 0, 0.1277, 0.5]], "relaxed_in": "r²SCAN+rVV10", "starting_structure": "a calculated one from the Alexandria database"}, "ground_state": {"method": "r²SCAN+rVV10", "program": "dft", "energy_above_hull_meV_per_atom": 36, "magnetic_order": "antiferromagnetic", "kind_of_order_is_decided_in_this_method": false}, "notes_on_the_results": {"notes": ["By Löwdin's projections, Br's p orbital along the axis of Vzz holds 1.81 electrons, and the two across it 1.81 each on average. These counts move charge from anions to cations, so they compare only between sites with like neighbours, and to about 0.03 electron. In our tests an imbalance of under 0.2 electron followed the gradient poorly.", "Where the asymmetry is near 1, Vzz's sign and axis say little.", "The remaining notes are on the crystal's structure and ground state.", "The magnetic order is undecided, since the lowest states are too close to rank with confidence.", "The gap depends on the order: in r²SCAN+rVV10 and on the same k-points, another state, with a net moment of 1.0 μB per formula unit, has a gap that is 0.23 eV narrower."]}, "run_times": {"this_property": ["r²SCAN+rVV10 single point with electric field gradients (10 atoms, 128 k-points, spin-polarised): 28 s on 16 vCPUs (AMD EPYC).", "r²SCAN+rVV10 single point (10 atoms, 128 k-points, spin-polarised): 36 s on 16 vCPUs (AMD EPYC).", "Together these used 17 vCPU-minutes."]}}